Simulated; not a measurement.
{"formula": "Na2Cu2ZrS4", "space_group": "C2/m", "property": "point defect", "of": {"defect": "interstitial H"}, "method": {"name": "HSE06 supercell at one k-point, with the atoms held where r²SCAN left them after a search in PBEsol, and corrected for its size", "program": "VASP 6.6.1, with our DFT code for the band gap and the permittivities, and pydefect 0.10.1 for the correction", "known_error": "Hydrogen's levels were 0.09 eV from measured ones on average in eight semiconductors."}, "notes": ["Charges from +1 to −1 were calculated, in a supercell of 54 atoms whose images lie 9.5 Å apart. There, at one mean-value k-point, away from Γ, VASP relaxed 13 defect structures with PBEsol, and then, with r²SCAN, the best at each charge that the defect held. A relaxation stops, often at its first step in the second functional, once it is predicted to gain under 4 meV more in the first or 8 meV in the second, and that gain is counted. One that runs out of steps may have up to 50 meV left. The size correction (after Kumagai and Oba) uses a static permittivity of 12 to 33 by axis, from our DFT code's perturbation theory with r²SCAN. That functional gives this crystal a direct gap of only 0.11 eV, so the permittivity is a rough one, from a coarse k-mesh that avoids the points of high symmetry.", "Only its likeliest places were calculated, so a lower one may have been missed. Only the nearest neighbours are listed, so longer bonds may be left out.", "A shallow level's depth isn't the hybrid's own, since the model takes its mass and permittivity from the study in r²SCAN.", "The remaining notes are on the crystal's structure and ground state.", "r²SCAN puts Cu's and Ag's filled d levels too high, so such a compound's gap is typically 0.6 to 1.1 eV too narrow, and can close."], "caution": "Some of these results are doubtful; see the notes after them.", "structure": {"cell": {"a": 13.676, "b": 3.728, "c": 7.068, "beta": 112.45}, "sites": [["Na", "4i", 0.138, 0, 0.5591], ["Cu", "4i", 0.32, 0, 0.0116], ["Zr", "2a", 0, 0, 0], ["S", "4i", 0.2045, 0, 0.2008], ["S", "4i", 0.4891, 0, 0.2469]], "relaxed_in": "r²SCAN", "starting_structure": "a calculated one from the Materials Project"}, "values": {"host_band_gap_eV": 0.73, "stable_charges": [1, 0], "transition_levels": [{"charges": "+1/0", "above_valence_band_eV": 0.72, "below_conduction_band_eV": 0.01, "kind": "shallow donor"}]}, "ground_state": {"method": "r²SCAN", "program": "our DFT code", "energy_above_hull_meV_per_atom": 1, "magnetic_order": "none"}, "notes_on_the_results": {"notes": ["VASP then ran HSE06 on three of the defect's structures and on the perfect cell, with the atoms held. Those are the states that were stable in r²SCAN or might become so, and the hybrid hasn't tested any other charge. The valence-band top is the perfect cell's highest level, moved by r²SCAN's step from its k-point to the true top, and the gap of 0.7 eV is HSE06's by our DFT code.", "As the Fermi level rises through the gap, the defect's charge goes from +1 to 0. (+1/0) is shallow: no deeper state of its electron was found, and a hydrogen-like model with a calculated band mass of 0.47 free-electron masses binds it by roughly 0.013 eV. No negative state was found to be stable in the gap (though the crossing (+1/−1) lies only 0.06 eV inside the conduction band).", "Counting from the valence-band top, the study from r²SCAN's energies, in the same gap, has (+1/0) shallow, about 0.013 eV from the conduction-band bottom by a hydrogen-like model.", "At a charge of +1, it has 1 S at 1.33 Å.", "In HSE06 some of the charge is in a band at a charge of 0, so that state is left out.", "These further numbers aren't settled. A state at a charge of 0 isn't counted, since some of the charge is in a band. If it is counted, then by HSE06's own states, at +1, 0 and −1, (+1/0) lies 0.02 eV inside the conduction band. The energy of so spread an electron depends on the cell. At its one k-point, the perfect crystal's lowest empty level lies 0.23 eV above the conduction-band bottom, and the electron gains up to 0.13 eV by exchange with itself."]}, "run_times": {"this_property": ["Our DFT code, r²SCAN single point (9 atoms, 60 k-points): 8 s on 4 vCPUs (Intel Xeon).", "Our DFT code, HSE06 single point with band energies, 2 runs (9 atoms, 108 k-points): 36 s (bands at 1 k-point) and 93 s (bands at 5 k-points) on 16 vCPUs.", "Our DFT code, HSE06 single point (9 atoms, 108 k-points): 43 s on 16 vCPUs (Intel Xeon).", "Our DFT code, r²SCAN single point with band energies (9 atoms, 108 k-points, bands at 4 k-points): 11 s on 4 vCPUs (Intel Xeon).", "Our DFT code, r²SCAN DFPT permittivity and Born charges with their ground state (9 atoms, 60 k-points): 48 s on 16 vCPUs (AMD EPYC).", "Our DFT code, r²SCAN DFPT Γ-point phonons with their ground state (9 atoms, 60 k-points): 7.0 min on 16 vCPUs (Intel Xeon).", "pydefect, finite-size charge corrections, 15 runs: 2 to 4 s each on 4 vCPUs, summing to 43 s.", "Its runs, timed or not, include those on the perfect crystal, and the semilocal search for the defect's structures."]}}